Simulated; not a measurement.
{"formula": "CuZn", "space_group": "Pm-3m", "property": "relaxed structure and ground state", "method": {"name": "AM05", "program": "VASP 6.6.1", "in_general": "The crystal is relaxed with density functional theory in VASP, a plane-wave PAW code, using AM05, a GGA functional, with spin. DFT starts from a learned potential's guess (PET-MAD or PET-OMat) where that lies near the starting structure, and from the starting structure too where the guess goes far. A few collinear magnetic orders are tried wherever a moment survives, and the relaxation keeps the starting symmetry unless such an order lowers it. All this is at 0 K, for perfectly ordered crystals, without zero-point energy, spin–orbit coupling, a Hubbard U or long-range dispersion forces. VASP gives the energies, forces and stresses, and our own optimiser moves the atoms and the cell, with the stress corrected for the finite cutoff."}, "values": {"volume_Å3_per_atom": 12.3, "density_g_per_cm3": 8.7, "formation_energy_eV_per_atom": -0.105, "band_gap_eV": 0.0, "magnetic_order": "none"}, "structure": {"cell": {"a": 2.908}, "sites": [["Cu", "1a", 0, 0, 0], ["Zn", "1b", 0.5, 0.5, 0.5]], "relaxed_in": "AM05", "starting_structure": "a measured one from the Crystallography Open Database", "before_relaxation": {"space_group": "Pm-3m", "cell": {"a": 2.945}, "sites": [["Cu", "1a", 0, 0, 0], ["Zn", "1b", 0.5, 0.5, 0.5]]}}, "measured": ["Measured at an unlisted temperature: a = 2.945 Å (Wyckoff, Crystal Structures, volume 1, 1963; COD 9008814). The relaxed volume is 3.7% smaller."], "notes_on_the_results": {"notes": ["Relaxed CuZn: space group Pm-3m, 2 atoms in the primitive cell, 12.30 Å³ per atom, 8.70 g/cm³", "Neighbours: Cu has 8 Zn at 2.52 Å and 6 Cu at 2.91 Å. Zn has 8 Cu at 2.52 Å and 6 Zn at 2.91 Å.", "Formation energy: −0.105 eV per atom, from fcc Cu (space group Fm-3m) and hcp Zn (space group P6_3/mmc).", "Magnetism: no moments. No lower state came from starting with parallel spins.", "Band gap (AM05): none, so it is a metal. The density of states at the Fermi level, averaged over about 0.1 eV, is 0.24 per eV per atom."]}, "run_times": {"this_calculation": ["VASP, AM05 single point, 3 runs (2 atoms, light settings): from 7 s (1,458 k-points) to 10 s (256 k-points, spin-polarised) on 16 vCPUs (AMD EPYC), summing to 25 s.", "The learned potential PET-OMat, finite-difference Hessian to precondition DFT's relaxation, 2 runs (2 atoms): 8 to 9 s each on 4 vCPUs (Intel Xeon).", "VASP, AM05 relaxation, 2 runs (2 atoms, 3 steps): 20 s (2,048 k-points) and 25 s (4,394 k-points) on 16 vCPUs (AMD EPYC).", "VASP, AM05 single point with band energies (2 atoms, 2,048 k-points, bands at 176 k-points): 10 s on 16 vCPUs (Intel Xeon).", "Together these used 22 vCPU-minutes."]}}